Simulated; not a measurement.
{"formula": "TmPt3", "space_group": "Pm-3m", "property": "relaxed structure and ground state", "method": {"name": "PBEsol", "program": "VASP 6.6.1", "in_general": "The crystal is relaxed with density functional theory in VASP, a plane-wave PAW code, using PBEsol, a GGA functional, with spin. DFT starts from a learned potential's guess (PET-MAD or PET-OMat) where that lies near the starting structure, and from the starting structure too where the guess goes far. A few collinear magnetic orders are tried wherever a moment survives, and the relaxation keeps the starting symmetry unless such an order lowers it. All this is at 0 K, for perfectly ordered crystals, without zero-point energy, spin–orbit coupling, a Hubbard U or long-range dispersion forces. VASP gives the energies, forces and stresses, and our own optimiser moves the atoms and the cell, with the stress corrected for the finite cutoff.", "caveats": ["Holding 4f in the core can leave false steps in formation energy against La and Lu, which keep it in the valence. We haven't measured them in PBEsol. A frozen 4f shell overstates the lanthanides' contraction. In our r²SCAN tests against measured cells, insulators' volumes were typically 2% too large with Pr or Nd and 1 to 2% too small with Dy to Tm, against 0.5% too large with Y, La or Lu.", "Our PAW files hold the 4f electrons of Tm in the core, as those of a trivalent ion, so its 4f moments and levels are left out unless a method treats that shell by name."]}, "notes": ["Tm is calculated as trivalent, with its 4f electrons held in the core, so their moment and levels are left out.", "Holding 4f in the core can leave false steps in formation energy against La and Lu, which keep it in the valence. We haven't measured them in PBEsol. A frozen 4f shell overstates the lanthanides' contraction. In our r²SCAN tests against measured cells, insulators' volumes were typically 2% too large with Pr or Nd and 1 to 2% too small with Dy to Tm, against 0.5% too large with Y, La or Lu."], "structure": {"cell": {"a": 4.03}, "sites": [["Tm", "1a", 0, 0, 0], ["Pt", "3c", 0, 0.5, 0.5]], "relaxed_in": "PBEsol", "starting_structure": "a measured one from the Crystallography Open Database", "before_relaxation": {"space_group": "Pm-3m", "cell": {"a": 4.04}, "sites": [["Tm", "1a", 0, 0, 0], ["Pt", "3c", 0, 0.5, 0.5]]}}, "values": {"volume_Å3_per_atom": 16.36, "density_g_per_cm3": 19.14, "formation_energy_eV_per_atom": -1.085, "band_gap_eV": 0.0, "magnetic_order_without_4f_moments": "none"}, "measured": ["Measured at an unlisted temperature: a = 4.040 Å (Erdmann and Keller, Journal of Solid State Chemistry 7, 40, 1973; COD 1523571). The relaxed volume is 0.7% smaller."], "notes_on_the_results": {"notes": ["Relaxed TmPt₃: space group Pm-3m, 4 atoms in the primitive cell, 16.36 Å³ per atom, 19.14 g/cm³", "Neighbours: Tm has 12 Pt at 2.85 Å [cuboctahedron]. Pt has 4 Tm at 2.85 Å and 8 Pt at 2.85 Å [cuboctahedron].", "Formation energy: −1.085 eV per atom, from hcp Tm (space group P6_3/mmc) and fcc Pt (space group Fm-3m).", "Magnetism: no moments. No lower state came from starting with parallel or opposed spins. Tm's 4f moment is left out, since its 4f electrons are held in the core.", "Band gap (PBEsol): none, so it is a metal. The density of states at the Fermi level, averaged over about 0.1 eV, is 0.75 per eV per atom."]}, "run_times": {"this_calculation": ["VASP, PBEsol single point, 10 runs (light settings): from 9 s (4 atoms, 432 k-points) to 49 s (8 atoms, 216 k-points, spin-polarised) on 16 vCPUs, summing to 3.9 min.", "The learned potential PET-OMat, finite-difference Hessian to precondition DFT's relaxation, 2 runs (4 atoms): 9 s each on 4 vCPUs (AMD EPYC).", "VASP, PBEsol relaxation, 2 runs (4 atoms, 3 steps): 35 s (500 k-points) and 45 s (13×13×13 k-mesh) on 16 vCPUs (AMD EPYC).", "VASP, PBEsol single point with band energies (4 atoms, 686 k-points, bands at 78 k-points): 18 s on 16 vCPUs (AMD EPYC).", "Together these used 90 vCPU-minutes."]}}